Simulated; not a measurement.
{"series": "CH3OH* + Cl* → CH3O* + HCl* on Ir(111)", "what_changes": "the layer that covers the face", "about": "These values are gathered from the members' own records, and the series may have further members that aren't given here. A pair of members is compared in the methods that have both. The methods disagree on it if two put it in opposite orders, each by more than any stated margin, and it's otherwise too close to tell if one is within that margin. Signs are counted likewise. A percentage is null where the mean size is within the margin. Agreement between methods doesn't show that they're right.", "quantities": [{"quantity": "the top above the reactants, in eV", "methods_and_checks": ["Plane-wave PAW DFT. rev-vdW-DF2 made the structures and vibrations, from starts that learned potentials proposed, and r²SCAN+rVV10, optB88-vdW and RPBE are single points on those structures. optB88-vdW is close kin to rev-vdW-DF2, so their agreement shows little. RPBE has no dispersion, so it binds large fragments too weakly, to the slab and to each other. A star marks what is adsorbed. Energies are electronic, with no zero-point energy unless they say so. PET-MAD ran with D3 dispersion. A covered cell keeps its whole layer, and no barrier to getting through that is counted. Against 15 barriers of small molecules on Ru, Rh, Ir and NiAl, derived from measurements (three are those of functionals that match molecular beams, one of them RPBE), the mean absolute error was 0.41 eV (46% of the mean size) in rev-vdW-DF2, 0.50 (55%) in r²SCAN+rVV10, 0.35 (39%) in optB88-vdW and 0.16 (18%) in RPBE. On average rev-vdW-DF2 put the 7 from the gas 0.56 eV (77%) too low, the 5 splittings on the surface 0.29 eV (31%) too low and the 3 recombinations 0.28 eV (22%) too high. In rev-vdW-DF2, 29 differences between them of over 0.2 eV (0.87 on average) were 58% off, and 86% had the right sign. So rev-vdW-DF2 missed our pass mark (0.2 eV and 25%, with differences under 50% off and 85% right in sign). RPBE met it. Trends between faces are barely tested. No measured case had a halogen, a precursor or a large ligand, or was on Mo or a silicide. That check is of clean faces. Among spectators only two values were checked, water's binding among O on Ru and CO's barrier to burning among O on Rh (with 0.44 of a layer, against the measured 0.5), and the mean absolute error was 0.18 eV (20% of the mean size) in rev-vdW-DF2, 0.33 (37%) in r²SCAN+rVV10, 0.18 (21%) in optB88-vdW and 0.27 (30%) in RPBE. These are too few for a pass."], "members": [{"member": "none", "rev-vdW-DF2": 1.37, "r²SCAN+rVV10": 1.54, "optB88-vdW": 1.31, "RPBE": 1.31}, {"member": "Cl*, 8 in the cell, or 7.8 a nm²", "note": "Its own record lists doubts. ", "rev-vdW-DF2": 1.27, "r²SCAN+rVV10": 1.48, "optB88-vdW": 1.31, "RPBE": 1.04}], "agreement": {"margin": 0.05, "all methods but RPBE": {"on_each_member's_sign": {"agree": 2, "disagree": 0}, "on_each_pair's_order": {"agree": 0, "disagree": 0, "too_close_to_tell": 1}}, "all methods": {"on_each_member's_sign": {"agree": 2, "disagree": 0}, "on_each_pair's_order": {"agree": 0, "disagree": 0, "too_close_to_tell": 1}}, "r²SCAN+rVV10 against rev-vdW-DF2": {"on_each_member's_sign": {"agree": 2, "disagree": 0}, "on_each_pair's_order": {"agree": 1, "disagree": 0}, "mean_difference": 0.19, "mean_absolute_difference_as_percent_of_the_mean_size": 14.4, "mean_absolute_difference_in_changes_between_members_as_percent_of_their_mean_size": 40.0}, "optB88-vdW against rev-vdW-DF2": {"on_each_member's_sign": {"agree": 2, "disagree": 0}, "on_each_pair's_order": {"agree": 0, "disagree": 0, "too_close_to_tell": 1}, "mean_difference": -0.01, "mean_absolute_difference_as_percent_of_the_mean_size": 3.8, "mean_absolute_difference_in_changes_between_members_as_percent_of_their_mean_size": 100.0}, "RPBE against rev-vdW-DF2": {"on_each_member's_sign": {"agree": 2, "disagree": 0}, "on_each_pair's_order": {"agree": 1, "disagree": 0}, "mean_difference": -0.145, "mean_absolute_difference_as_percent_of_the_mean_size": 11.0, "mean_absolute_difference_in_changes_between_members_as_percent_of_their_mean_size": 170.0}}}]}